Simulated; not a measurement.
{"formula": "Li2ReO3", "space_group": "R-3c", "property": "magnetocrystalline anisotropy and orbital moments", "method": {"name": "r²SCAN with spin–orbit coupling, in the projected form, by second variation, without the spins' canting", "program": "dft", "known_error": "On insulators with first-row d³ or high-spin d⁵ ions in our tests, it missed the measured anisotropy by up to 0.35 meV per magnetic atom. On eight of those in the DFT code, second variation missed by up to 0.13 meV, which was half of that crystal's measured value, and gave the wrong sign for one with a tiny anisotropy. r²SCAN has no unique form for spins that can tilt. On 60 random magnets with small cells, in the DFT code but with older PAW data and coarser k-meshes, the spin–orbit part in its multicollinear form, which we trust less, differed from the projected form's by a median of 21%, and had the other sign for 6."}, "notes": ["In the calculated order, spins are opposed in all of the Re–Re pairs at 3.78 Å and in none at 4.96 Å. The real crystal's pattern can be another.", "With so heavy an element, second variation can be a third off a self-consistent result.", "With 4d and 5d ions we have set three insulators against measurements, whose sizes are uncertain by a factor of two or three. For SrRu₂O₆ and NaOsO₃ r²SCAN gave the measured easy axis, but a smaller size, by up to about five times, or fifteen with canting left out. For (NH₄)₂ReF₆, with rubidium standing in for its ammonium, it gave about twice the size that a powder's susceptibility suggests, and the other sign.", "The anisotropy is for 0 K, and includes the dipolar energy. We haven't tested the orbital moments against measurements.", "The remaining notes are on the crystal's structure and ground state.", "A measured crystal that otherwise matches it is reported with a distortion to a lower symmetry, which the calculated one lacks.", "A real form can lie above another if it is made at high pressure or temperature. DFT can also misrank two forms, as r²SCAN puts rutile above anatase, and hcp Co above bcc.", "With spin–orbit coupling a gap in r²SCAN is usually too narrow, so it needn't be nearer the real one than the gap without.", "The magnetic orders were compared without spin–orbit coupling, which is strong on Re, and can change which is lowest.", "r²SCAN can choose the wrong magnetic order, or give one to a crystal that really has none."], "caution": "The crystal's structure or ground state is in some doubt; see the notes after the results.", "structure": {"cell": {"a": 4.959, "c": 14.816}, "sites": [["Li", "12c", 0, 0, 0.1756], ["Re", "6b", 0, 0, 0], ["O", "18e", 0.3515, 0, 0.25]], "relaxed_in": "r²SCAN", "starting_structure": "a measured one from the Crystallography Open Database"}, "values": {"anisotropy_constant_MJ_per_m3": -23.9, "anisotropy_energy_meV_per_magnetic_atom": -7.8, "easy_plane_at_right_angles_to": "c", "direction_is_clear_of_the_known_error": true, "orbital_moments_μB": {"spins along c": {"Re": -0.105}, "spins along a": {"Re": -0.127}}}, "ground_state": {"method": "r²SCAN", "program": "dft", "energy_above_hull_meV_per_atom": 123, "magnetic_order": "antiferromagnetic"}, "notes_on_the_results": {"notes": ["Spin–orbit coupling is added to the collinear state by second variation. In r²SCAN the spin moments within atomic spheres are Re ±1.28 μB. Without spin–orbit coupling, and on a rough k-mesh, the gap is about 1.4 eV.", "The spins lie in the plane at right angles to c. Along c they cost 7.83 meV per magnetic atom more, so K = −23.85 MJ/m³, to within about 0.07 from the k-points and their smearing.", "In meV per magnetic atom, the energy along a less that along c is made of −7.82 from spin–orbit coupling in second variation and −0.01 from the dipolar fields between the atoms (without a sample's shape). Half the change in each element's spin–orbit energy is Li +0.00, Re −7.69, O −0.04. That splits what two elements cause together equally between them, and would add up to the first part if second order were exact.", "Orbital moments are means over a site's atoms, projected on orthogonalised (Löwdin) atomic orbitals, in second variation, and positive where parallel to the atom's spin.", "The dipolar part is summed over the spin density of the run without spin–orbit coupling. It leaves out each atom's field on itself, taking an atom to be all the points that lie nearest to it.", "In its projected form, r²SCAN sees the spin density only along the direction that is being tested, so a tilt of the spins away from that direction has no exchange field. Symmetry lets the spins cant when they lie along some of these directions. The projected form leaves out the energy of that canting, which can exceed the whole anisotropy, and reverse its sign. Second variation in the multicollinear form, which includes canting but can also give an ion a false anisotropy, above all one of spin ½, would make the whole energy along a less that along c −9.04 meV per magnetic atom, in place of −7.83.", "The finest k-mesh has 864 points, with a smearing of 0.05 eV. The directions are compared by their free energies at that smearing. The PAW data and the cutoff, of 594 eV, are the defaults of the DFT code.", "The remaining notes are on the crystal's structure and ground state.", "The crystal's relaxation began in space group R3c with 12 atoms in the primitive cell, and ended within 0.03 Å of the higher symmetry of space group R-3c.", "Another structure of this formula, one built by analogy with a form of Li₂MnO₃, in space group C2/m, lies 96 meV per atom below the crystal.", "Without a U, the gap in r²SCAN of a compound with moments on an open d shell can be several times too narrow."]}, "run_times": {"this_property": ["r²SCAN single point (12 atoms, 108 k-points, spin-polarised): 10 s on 4 vCPUs (Intel Xeon).", "NumPy and SciPy, dipolar sum over the spin density: 7 s on 4 vCPUs (Intel Xeon).", "r²SCAN single point with force-theorem magnetic anisotropy, continued from the converged state, 2 runs (12 atoms, 108 k-points, 864-point k-mesh for the non-self-consistent bands, spin-polarised): 82 s to 1.7 min each on 4 vCPUs (Intel Xeon).", "Together these used 13 vCPU-minutes."]}}